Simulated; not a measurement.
{"material": "amorphous Ni₇₀Pd₃₀", "nominal_atomic_percent": {"Ni": 70.0, "Pd": 30.0}, "how_its_cells_were_made": "The learned potential PET-MAD-S 1.6 cooled 6 melts of about 100 atoms (starting temperature 1500 to 1700 K) at 13 to 110 K/ps, with its pressure corrected to DFT's, to 45% of their starting temperature, and then to 300 K in a few ps. VASP, in r²SCAN at one k-point, without spin, then relaxed each glass's atoms and volume at 0 K. So fast a quench leaves more disorder than a real glass has, and the composition may really crystallise or unmix.", "cell": "Number 3 of 6. One cell's values scatter about the glass's.", "atoms_in_the_cell": {"Ni": 70, "Pd": 30}, "structure": {"method": "A learned potential's quench, relaxed in r²SCAN by VASP.", "cubic_cell_side_angstrom": 10.649, "positions_angstrom": {"Ni": [[5.87, 1.95, 10.34], [3.97, 1.38, 5.95], [5.67, 0.65, 4.65], [9.03, 7.46, 0.96], [3.38, 5.82, 8.42], [2.25, 2.84, 3.62], [0.37, 0.79, 7.07], [8.44, 8.85, 9.42], [8.97, 0.14, 5.94], [2.79, 6.69, 1.86], [10.18, 9.87, 10.64], [1.46, 4.7, 7.45], [9.93, 4.82, 6.67], [2.1, 10.37, 0.54], [2.8, 0.19, 7.59], [4.11, 2.54, 1.69], [1.84, 1.86, 1.5], [10.49, 3.04, 8.29], [4.01, 7.31, 4.07], [8.53, 2.85, 2.4], [2.14, 2.37, 7.71], [1.97, 6.33, 10.25], [2.05, 3.91, 9.58], [0.99, 8.29, 1.25], [0.59, 2.96, 5.85], [2.91, 5.18, 3.78], [0.1, 3.44, 0.32], [10.47, 7.68, 9.85], [3.68, 0.84, 3.23], [7.49, 2.13, 4.79], [9.22, 3.7, 4.63], [6.58, 10.55, 9.09], [4.26, 10.09, 9.24], [0.17, 3.48, 2.67], [3.31, 8.15, 8.06], [8.43, 4.35, 8.47], [9.87, 7.41, 3.23], [3.89, 9.65, 4.87], [10.61, 9.6, 4.62], [4.24, 3.64, 8.15], [6.68, 3.82, 1.14], [4.26, 3.95, 10.5], [7.67, 8.27, 2.74], [4.96, 1.41, 8.08], [7.59, 9.23, 7.23], [5.69, 9.6, 2.94], [8.79, 4.84, 0.47], [5.7, 5.54, 7.85], [0.01, 7.32, 5.76], [4.69, 2.93, 4.05], [6.86, 0.75, 6.68], [6.32, 9.06, 5.13], [9.77, 9.5, 2.27], [7.09, 6.16, 1.7], [7.43, 4.47, 6.37], [0.29, 5.96, 1.34], [9.12, 5.22, 2.66], [5.0, 9.95, 6.95], [5.7, 2.92, 6.26], [6.35, 6.92, 4.01], [6.39, 4.17, 9.57], [1.1, 7.07, 7.94], [1.21, 10.52, 2.76], [4.7, 7.7, 6.26], [8.93, 2.45, 6.67], [10.12, 9.19, 7.31], [6.9, 7.01, 6.44], [5.1, 7.49, 2.05], [7.06, 2.47, 8.19], [8.6, 8.52, 5.17]], "Pd": [[0.73, 1.28, 9.69], [8.96, 0.55, 8.53], [2.56, 6.41, 6.01], [3.32, 1.7, 9.97], [1.38, 9.4, 9.0], [5.78, 8.06, 8.54], [3.05, 3.7, 5.83], [0.57, 5.23, 4.4], [8.58, 6.1, 4.89], [10.5, 5.33, 9.34], [1.83, 9.02, 6.23], [3.25, 9.17, 2.46], [7.97, 10.57, 3.61], [6.89, 4.3, 3.69], [7.6, 6.43, 9.69], [4.8, 0.04, 0.9], [10.11, 1.23, 1.46], [1.85, 0.78, 5.04], [6.31, 1.69, 2.43], [5.03, 6.2, 10.42], [10.11, 1.45, 4.13], [9.07, 6.97, 7.62], [1.54, 7.74, 3.78], [7.79, 0.1, 0.74], [8.44, 2.5, 10.32], [6.51, 8.53, 0.42], [4.78, 5.01, 2.27], [2.24, 4.33, 1.43], [5.09, 5.3, 5.42], [3.45, 8.28, 10.62]]}}, "density": {"method": "The volume that VASP's r²SCAN gave after the learned potential's quench.", "known_error": "Against 31 measured amorphous metals it was 3% high on average, and its root-mean-square error in a change was 9%.", "g_per_cm3": 10.0}, "resistivity": {"method": "Calculated by the Kubo–Greenwood formula, in r²SCAN without spin, by our plane-wave PAW DFT code, at 500 eV on a shifted 3×3×3 mesh. The formula's delta function is broadened to a half-width of 0.1 eV at 1/e of its height. The conductivity is averaged over the axes. The structure is VASP's relaxed one, with no thermal motion, so the temperature enters only by the Fermi function. Spin–orbit coupling, localisation beyond the cell, and a real sample's impurities, voids and surfaces are left out.", "known_error": "It narrowly missed our bar on 93 measured amorphous metals with under 40% of Mn, Fe and Co. It was about 10% low on average, and the root-mean-square error of the logarithm was 26% (32% among films), against 53% for one constant. By a split made afterwards, the 71 that are based on transition metals give 21% against 28%, with 83% of clearly different pairs in the right order, where our bar is 85%. All ten that measure over 300 µΩ cm came out at 0.4 to 0.7 of that. Only one of the 93 held nitrogen, and none was a boride or phosphide of an early transition metal.", "cautions": ["Some of these results are doubtful; see the notes after them."], "at_300_k_microohm_cm": 61.4, "at_other_broadenings_microohm_cm": {"0.05 eV": 60.9, "0.2 eV": 69.3, "0.4 eV": 90.2}, "notes_on_the_results": {"cautions": ["Among the 16 checked alloys that were calculated at under 100 µΩ cm, one constant did nearly as well as this method (27% against 24%), and so good a conductor can need a larger cell."]}}, "density_of_states": {"method": "Our sums over the same levels, in r²SCAN without spin, by our plane-wave PAW DFT code, each broadened by exp(−x²/s²) with s = 0.15 eV, and counting both spins.", "known_error": "It wasn't checked against measurements. A measured Sommerfeld coefficient is larger than the bare one, by the electrons' coupling to vibrations and spins.", "at_the_fermi_level_per_ev_and_atom": 2.6}, "run_times": ["r²SCAN ground state and Kubo–Greenwood sums in our DFT code (100 atoms): 255 s on 16 vCPUs (AMD EPYC)."]}